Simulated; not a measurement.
{"material": "amorphous Si₀.₈Zr₀.₂O₂ on Ga₂AsSb", "family": "amorphous insulators on silicon, germanium and other cubic channels", "design": {"channel": "Ga2AsSb", "host": "Si", "guest": "Zr", "share": 0.2, "nitrogen": 0}, "what": "one periodic stack of amorphous Si₀.₈Zr₀.₂O₂ and Ga₂AsSb(001), with two interfaces", "formula": "Ga48Zr10As20O112Sb20Si40", "method": "A stack is periodic, with two abrupt interfaces on Ga₂AsSb(001), and has no native oxide, interlayer, hydrogen or fixed charge. Both of the channel's faces end in Ga. The insulator has just enough extra anions to take the electrons of the faces' cut bonds. The channel is an unstrained, ordered cell of eight atoms, and not a random alloy. The insulator was melted and quenched between the faces by the learned potential PET-MAD, with every mass set to 25 u, under restraints that keep the channel whole, its back bonds free of anions, the anions apart and the film unpolarised. Then r²SCAN relaxed it for up to about eight steps at one k-point, with the channel's inner planes held, and lined up the two sides by the potentials at their atoms. The insulator's edges are medians over 6 cells of the glass alone, which PET-MAD quenched and r²SCAN relaxed. They are from PBE0 with 1/ε∞ of exact exchange, in one snapshot of PET-MAD's zero-point and 300 K vibrations. The channel's edges are HSE06's at r²SCAN's lattice, with the valence edge raised as spin–orbit coupling raises r²SCAN's. The code is our DFT code, but for the channel's lattice and spin–orbit shift and the glass's ε∞, which are VASP's.", "check_against_measurements": {"summary": "This method failed its check, against internal photoemission from one group on 12 channels and photoemission from seven groups on silicon. Between channels, a change in the insulator's conduction edge over the channel's valence edge was 0.68 eV off (root mean square), where 0.5 was allowed and predicting no change gives 0.70. A change of insulator was 0.69 eV off for electrons, against 0.64, and 0.87 for holes, against 0.92. Without silica, both were about twice as far off as predicting no change. Against internal photoemission, the conduction edges of insulators other than silica lay 0.5 eV too low on silicon, on average, and 0.5 eV too high on germanium. Barriers for holes were 0.7 eV too high on average, and Al₂O₃'s and HfO₂'s on silicon 0.9 to 2.3 eV too high. Nine of the alloy channels weren't compared, SiGe among them. The channel's gap, which the barrier for electrons subtracts, is unchecked, as are the density, the permittivity and the bonds.", "properties": {}}, "caveats": ["The potential feels no long-range field, and it sets where the ions near the interface end up, and so the interface's dipole. Melting eight pairs again in r²SCAN moved their mean barriers by up to 0.7 eV, and the standard errors leave that out.", "A stack has a gap if r²SCAN gives it over 0.3 eV at its one k-point. The others are averaged in, and the mean is unsound if they are the majority.", "By our own rule, a cell is partly crystallised if its cations' strongest Bragg peak is over half a perfect crystal's. Glassy ones have 0.15 to 0.4 of it, and some lie between.", "The hybrid's gaps of these glasses can miss those of real films by about 2 eV either way. Silica's is 9.9 eV against a measured 8.9 (Afanas'ev and Stesmans, 2000)."], "this_stack": {"electron_barrier_ev": 3.599, "hole_barrier_ev": 4.977, "r2scan_gap_at_one_k_point_ev": 1.247}, "mean_of_all_stacks": {"electron_barrier_ev": 3.943, "hole_barrier_ev": 4.633, "percent_with_a_gap": 100.0}, "partly_crystallised": false, "strongest_bragg_peak_of_the_cations": 0.19, "mean_atom_of_the_channel_faces": {"bonds_to_insulator_anions": 1.875, "bonds_to_insulator_cations": 0.0, "bonds_along_the_face": 0.0, "share_with_under_four_bonds": 0.188}, "largest_force_left_ev_angstrom": 0.113, "quench_ps": 13.8, "structure_from_learned_potential": {"lattice_angstrom": [[11.814, 0.0, 0.0], [0.0, 11.814, 0.0], [0.0, 0.0, 32.41]], "sites_fractional": [["Ga", 0.0072, 0.9925, 0.4562], ["Ga", 0.257, 0.3068, 0.4427], ["Ga", 0.9598, 0.4906, 0.4514], ["Ga", 0.2562, 0.771, 0.4507], ["Ga", 0.464, 0.982, 0.4562], ["Ga", 0.7499, 0.2907, 0.4581], ["Ga", 0.5171, 0.534, 0.4547], ["Ga", 0.7209, 0.7404, 0.4522], ["As", 0.1006, 0.387, 0.4073], ["Sb", 0.3679, 0.1361, 0.4106], ["As", 0.1183, 0.874, 0.4073], ["Sb", 0.3844, 0.6423, 0.4043], ["As", 0.6137, 0.3798, 0.4108], ["Sb", 0.8707, 0.1331, 0.4167], ["As", 0.6107, 0.8795, 0.4115], ["Sb", 0.8681, 0.64, 0.4041], ["Ga", 0.001, 0.2429, 0.3645], ["Ga", 0.2374, 0.0017, 0.365], ["Ga", 0.0135, 0.7512, 0.3616], ["Ga", 0.2409, 0.5075, 0.3649], ["Ga", 0.5104, 0.2511, 0.3644], ["Ga", 0.742, 0.0049, 0.3678], ["Ga", 0.5193, 0.757, 0.3605], ["Ga", 0.7363, 0.4992, 0.3648], ["As", 0.125, 0.125, 0.3189], ["Sb", 0.375, 0.375, 0.3189], ["As", 0.125, 0.625, 0.3189], ["Sb", 0.375, 0.875, 0.3189], ["As", 0.625, 0.125, 0.3189], ["Sb", 0.875, 0.375, 0.3189], ["As", 0.625, 0.625, 0.3189], ["Sb", 0.875, 0.875, 0.3189], ["Ga", 0.0087, 0.0, 0.2734], ["Ga", 0.2413, 0.25, 0.2734], ["Ga", 0.0087, 0.5, 0.2734], ["Ga", 0.2413, 0.75, 0.2734], ["Ga", 0.5087, 0.0, 0.2734], ["Ga", 0.7413, 0.25, 0.2734], ["Ga", 0.5087, 0.5, 0.2734], ["Ga", 0.7413, 0.75, 0.2734], ["As", 0.125, 0.375, 0.2278], ["Sb", 0.375, 0.125, 0.2278], ["As", 0.125, 0.875, 0.2278], ["Sb", 0.375, 0.625, 0.2278], ["As", 0.625, 0.375, 0.2278], ["Sb", 0.875, 0.125, 0.2278], ["As", 0.625, 0.875, 0.2278], ["Sb", 0.875, 0.625, 0.2278], ["Ga", 0.0087, 0.25, 0.1823], ["Ga", 0.2413, 0.0, 0.1823], ["Ga", 0.0087, 0.75, 0.1823], ["Ga", 0.2413, 0.5, 0.1823], ["Ga", 0.5087, 0.25, 0.1823], ["Ga", 0.7413, 0.0, 0.1823], ["Ga", 0.5087, 0.75, 0.1823], ["Ga", 0.7413, 0.5, 0.1823], ["As", 0.125, 0.125, 0.1367], ["Sb", 0.375, 0.375, 0.1367], ["As", 0.125, 0.625, 0.1367], ["Sb", 0.375, 0.875, 0.1367], ["As", 0.625, 0.125, 0.1367], ["Sb", 0.875, 0.375, 0.1367], ["As", 0.625, 0.625, 0.1367], ["Sb", 0.875, 0.875, 0.1367], ["Ga", 0.0088, 0.0048, 0.091], ["Ga", 0.2426, 0.2495, 0.0918], ["Ga", 0.9993, 0.5083, 0.0908], ["Ga", 0.2534, 0.7389, 0.0926], ["Ga", 0.5208, 0.9955, 0.0885], ["Ga", 0.7463, 0.2452, 0.0883], ["Ga", 0.5113, 0.499, 0.091], ["Ga", 0.7467, 0.7412, 0.0879], ["As", 0.1325, 0.3895, 0.0523], ["Sb", 0.3772, 0.1207, 0.0447], ["As", 0.1349, 0.8698, 0.0524], ["Sb", 0.399, 0.6385, 0.0435], ["As", 0.635, 0.3844, 0.0464], ["Sb", 0.8919, 0.1273, 0.039], ["As", 0.6443, 0.8715, 0.039], ["Sb", 0.8573, 0.6038, 0.0379], ["Ga", 0.044, 0.2685, 0.0021], ["Ga", 0.2895, 0.943, 0.009], ["Ga", 0.0133, 0.7415, 0.0132], ["Ga", 0.2414, 0.5217, 0.0087], ["Ga", 0.5051, 0.2678, 0.0077], ["Ga", 0.8089, 0.9544, 0.995], ["Ga", 0.5044, 0.7832, 0.9874], ["Ga", 0.6816, 0.502, 0.9717], ["O", 0.1399, 0.0531, 0.4773], ["Zr", 0.2609, 0.5442, 0.8589], ["O", 0.9679, 0.3441, 0.9625], ["Si", 0.8513, 0.3216, 0.9377], ["O", 0.5417, 0.1418, 0.8242], ["O", 0.7517, 0.7385, 0.7949], ["O", 0.8319, 0.3193, 0.7353], ["O", 0.2599, 0.0646, 0.5447], ["O", 0.8509, 0.2178, 0.5689], ["O", 0.4431, 0.179, 0.6152], ["O", 0.2622, 0.2628, 0.5863], ["O", 0.2336, 0.2971, 0.7447], ["O", 0.5845, 0.5294, 0.6628], ["O", 0.7318, 0.6684, 0.7057], ["Si", 0.4479, 0.818, 0.7765], ["O", 0.7509, 0.71, 0.6293], ["Si", 0.1529, 0.1672, 0.8504], ["Si", 0.4729, 0.4409, 0.6703], ["O", 0.0126, 0.6353, 0.921], ["O", 0.9879, 0.9035, 0.8921], ["O", 0.9026, 0.8335, 0.571], ["Si", 0.2945, 0.5341, 0.499], ["O", 0.4903, 0.7172, 0.6115], ["O", 0.4238, 0.4041, 0.6248], ["Si", 0.9769, 0.2597, 0.5807], ["O", 0.009, 0.362, 0.5503], ["Zr", 0.0592, 0.5202, 0.5541], ["Si", 0.149, 0.0357, 0.6682], ["O", 0.3168, 0.7357, 0.6614], ["O", 0.0018, 0.9088, 0.7423], ["Zr", 0.9565, 0.5206, 0.8815], ["O", 0.5663, 0.5532, 0.7455], ["O", 0.222, 0.6339, 0.4759], ["O", 0.1314, 0.8531, 0.8052], ["O", 0.033, 0.3912, 0.7677], ["O", 0.5899, 0.5703, 0.88], ["Si", 0.7645, 0.2069, 0.7508], ["Si", 0.1345, 0.6727, 0.9387], ["Si", 0.2013, 0.8007, 0.6484], ["O", 0.3486, 0.8831, 0.8009], ["Si", 0.955, 0.9905, 0.8552], ["O", 0.6369, 0.1693, 0.7294], ["O", 0.5558, 0.0354, 0.4953], ["O", 0.8695, 0.3835, 0.8936], ["Si", 0.3236, 0.0124, 0.8811], ["O", 0.0884, 0.6941, 0.5658], ["Si", 0.1974, 0.7774, 0.5597], ["O", 0.7393, 0.4172, 0.5564], ["O", 0.3034, 0.448, 0.9652], ["O", 0.2616, 0.6928, 0.8326], ["O", 0.5522, 0.7416, 0.9367], ["O", 0.4693, 0.9073, 0.657], ["O", 0.8976, 0.8092, 0.6698], ["O", 0.4318, 0.5679, 0.5052], ["O", 0.7382, 0.946, 0.5322], ["O", 0.3211, 0.4217, 0.4697], ["O", 0.8335, 0.0953, 0.7376], ["Si", 0.3563, 0.2812, 0.6224], ["O", 0.3836, 0.4931, 0.702], ["O", 0.4136, 0.1668, 0.7218], ["O", 0.2065, 0.0772, 0.6255], ["O", 0.6374, 0.2384, 0.5864], ["O", 0.1066, 0.4863, 0.8585], ["Zr", 0.7114, 0.5489, 0.6077], ["O", 0.9436, 0.8601, 0.9761], ["O", 0.5262, 0.5103, 0.964], ["O", 0.276, 0.1056, 0.8478], ["O", 0.8469, 0.0611, 0.8691], ["Zr", 0.397, 0.5464, 0.7623], ["Si", 0.5133, 0.4731, 0.8617], ["O", 0.5349, 0.3315, 0.6902], ["O", 0.8265, 0.4234, 0.4723], ["O", 0.8698, 0.5924, 0.8379], ["Si", 0.2828, 0.2129, 0.7108], ["Si", 0.0072, 0.8449, 0.7864], ["O", 0.1981, 0.1086, 0.7062], ["O", 0.6323, 0.6008, 0.5549], ["O", 0.2863, 0.0613, 0.9266], ["Si", 0.4471, 0.7716, 0.6544], ["O", 0.9834, 0.3062, 0.6283], ["Si", 0.032, 0.9014, 0.939], ["Si", 0.7668, 0.7699, 0.6743], ["O", 0.2427, 0.4728, 0.7895], ["O", 0.4107, 0.4444, 0.8954], ["O", 0.0662, 0.1581, 0.5715], ["Zr", 0.951, 0.7174, 0.6119], ["Si", 0.8558, 0.6445, 0.7927], ["Si", 0.6023, 0.9633, 0.5341], ["O", 0.7394, 0.3666, 0.9605], ["O", 0.9666, 0.5596, 0.5028], ["O", 0.6457, 0.0988, 0.892], ["O", 0.6901, 0.7578, 0.8733], ["O", 0.9204, 0.9113, 0.8165], ["O", 0.9672, 0.7161, 0.7789], ["Si", 0.6042, 0.6168, 0.705], ["O", 0.791, 0.7428, 0.5048], ["Si", 0.2486, 0.8281, 0.8286], ["Zr", 0.7816, 0.5557, 0.5168], ["O", 0.8268, 0.1873, 0.933], ["Si", 0.1685, 0.1281, 0.9387], ["O", 0.8566, 0.5995, 0.5724], ["O", 0.4674, 0.297, 0.9552], ["Si", 0.845, 0.8604, 0.5267], ["Zr", 0.4849, 0.696, 0.5516], ["Si", 0.575, 0.0383, 0.8555], ["Si", 0.6416, 0.6732, 0.9091], ["Si", 0.1628, 0.3619, 0.7812], ["O", 0.8557, 0.5347, 0.7607], ["Si", 0.5235, 0.2487, 0.729], ["O", 0.4572, 0.9928, 0.8749], ["O", 0.1345, 0.811, 0.9425], ["O", 0.0899, 0.7258, 0.6475], ["O", 0.769, 0.9761, 0.9419], ["O", 0.2178, 0.8493, 0.6014], ["Si", 0.7337, 0.2779, 0.554], ["Zr", 0.5693, 0.9847, 0.6956], ["Si", 0.2224, 0.9815, 0.507], ["O", 0.3148, 0.7168, 0.5481], ["Zr", 0.9017, 0.9715, 0.703], ["O", 0.718, 0.8946, 0.6895], ["Si", 0.1989, 0.1393, 0.5814], ["O", 0.9288, 0.9102, 0.4926], ["O", 0.2195, 0.4938, 0.5376], ["O", 0.7016, 0.2413, 0.5077], ["O", 0.7384, 0.6129, 0.9372], ["O", 0.0155, 0.5261, 0.6179], ["Si", 0.6613, 0.8001, 0.8272], ["O", 0.3808, 0.8693, 0.9761], ["O", 0.1619, 0.8665, 0.5233], ["O", 0.1329, 0.2031, 0.8983], ["O", 0.2379, 0.6238, 0.9125], ["O", 0.5834, 0.3614, 0.8477], ["O", 0.4319, 0.5187, 0.8249], ["O", 0.6187, 0.0936, 0.6513], ["O", 0.0541, 0.0762, 0.8395], ["O", 0.2943, 0.2766, 0.6669], ["O", 0.6528, 0.6034, 0.4704], ["O", 0.529, 0.7235, 0.6906], ["O", 0.971, 0.4494, 0.6946], ["Si", 0.4277, 0.427, 0.9473], ["O", 0.7235, 0.2408, 0.7973], ["O", 0.5192, 0.3132, 0.7731], ["O", 0.8133, 0.4512, 0.6392], ["Si", 0.5939, 0.264, 0.813], ["O", 0.5429, 0.8382, 0.5303], ["O", 0.1725, 0.2019, 0.9796], ["Si", 0.7718, 0.0802, 0.9104], ["O", 0.2559, 0.8948, 0.8723], ["O", 0.5069, 0.9084, 0.7457], ["Si", 0.9481, 0.4313, 0.6459], ["O", 0.0116, 0.0432, 0.6665], ["O", 0.5394, 0.7627, 0.8082], ["O", 0.3263, 0.917, 0.4786], ["O", 0.568, 0.0264, 0.5762], ["Si", 0.5706, 0.1332, 0.6075], ["O", 0.6472, 0.9396, 0.8311], ["O", 0.1885, 0.9087, 0.6781], ["O", 0.3851, 0.7078, 0.7555], ["O", 0.1545, 0.2744, 0.8197], ["O", 0.1347, 0.6342, 0.9878], ["Si", 0.9214, 0.4255, 0.7409], ["O", 0.0763, 0.0278, 0.9488]]}, "structure_after_r2scan": {"lattice_angstrom": [[11.814, 0.0, 0.0], [0.0, 11.814, 0.0], [0.0, 0.0, 32.41]], "sites_fractional": [["Ga", 0.0037, 0.9852, 0.4584], ["Ga", 0.253, 0.3017, 0.4435], ["Ga", 0.956, 0.4862, 0.4537], ["Ga", 0.2547, 0.7669, 0.4518], ["Ga", 0.4606, 0.978, 0.4582], ["Ga", 0.7476, 0.2843, 0.4603], ["Ga", 0.5146, 0.5284, 0.456], ["Ga", 0.7184, 0.7354, 0.4545], ["As", 0.0971, 0.3841, 0.408], ["Sb", 0.3669, 0.1331, 0.4119], ["As", 0.1162, 0.8705, 0.4086], ["Sb", 0.3833, 0.6392, 0.4056], ["As", 0.6128, 0.3765, 0.4124], ["Sb", 0.8707, 0.1299, 0.4187], ["As", 0.6078, 0.8759, 0.4137], ["Sb", 0.8665, 0.6369, 0.4062], ["Ga", 0.9981, 0.2395, 0.3644], ["Ga", 0.236, 0.0001, 0.3656], ["Ga", 0.0103, 0.7484, 0.362], ["Ga", 0.2388, 0.5053, 0.3653], ["Ga", 0.5086, 0.2493, 0.3647], ["Ga", 0.7409, 0.0039, 0.3684], ["Ga", 0.5173, 0.7551, 0.361], ["Ga", 0.7351, 0.4979, 0.3653], ["As", 0.125, 0.125, 0.3189], ["Sb", 0.375, 0.375, 0.3189], ["As", 0.125, 0.625, 0.3189], ["Sb", 0.375, 0.875, 0.3189], ["As", 0.625, 0.125, 0.3189], ["Sb", 0.875, 0.375, 0.3189], ["As", 0.625, 0.625, 0.3189], ["Sb", 0.875, 0.875, 0.3189], ["Ga", 0.0087, 0.0, 0.2734], ["Ga", 0.2413, 0.25, 0.2734], ["Ga", 0.0087, 0.5, 0.2734], ["Ga", 0.2413, 0.75, 0.2734], ["Ga", 0.5087, 0.0, 0.2734], ["Ga", 0.7413, 0.25, 0.2734], ["Ga", 0.5087, 0.5, 0.2734], ["Ga", 0.7413, 0.75, 0.2734], ["As", 0.125, 0.375, 0.2278], ["Sb", 0.375, 0.125, 0.2278], ["As", 0.125, 0.875, 0.2278], ["Sb", 0.375, 0.625, 0.2278], ["As", 0.625, 0.375, 0.2278], ["Sb", 0.875, 0.125, 0.2278], ["As", 0.625, 0.875, 0.2278], ["Sb", 0.875, 0.625, 0.2278], ["Ga", 0.0087, 0.25, 0.1823], ["Ga", 0.2413, 0.0, 0.1823], ["Ga", 0.0087, 0.75, 0.1823], ["Ga", 0.2413, 0.5, 0.1823], ["Ga", 0.5087, 0.25, 0.1823], ["Ga", 0.7413, 0.0, 0.1823], ["Ga", 0.5087, 0.75, 0.1823], ["Ga", 0.7413, 0.5, 0.1823], ["As", 0.125, 0.125, 0.1367], ["Sb", 0.375, 0.375, 0.1367], ["As", 0.125, 0.625, 0.1367], ["Sb", 0.375, 0.875, 0.1367], ["As", 0.625, 0.125, 0.1367], ["Sb", 0.875, 0.375, 0.1367], ["As", 0.625, 0.625, 0.1367], ["Sb", 0.875, 0.875, 0.1367], ["Ga", 0.0086, 0.0043, 0.0913], ["Ga", 0.242, 0.2481, 0.0922], ["Ga", 0.999, 0.5089, 0.0918], ["Ga", 0.2522, 0.7399, 0.0925], ["Ga", 0.5202, 0.9935, 0.0889], ["Ga", 0.7473, 0.2427, 0.089], ["Ga", 0.5098, 0.5005, 0.0915], ["Ga", 0.7473, 0.7384, 0.0882], ["As", 0.1239, 0.3816, 0.0533], ["Sb", 0.3738, 0.1162, 0.0458], ["As", 0.1322, 0.8699, 0.0519], ["Sb", 0.3902, 0.6303, 0.0434], ["As", 0.6308, 0.381, 0.0471], ["Sb", 0.8843, 0.1204, 0.0396], ["As", 0.636, 0.8628, 0.0399], ["Sb", 0.8559, 0.5973, 0.039], ["Ga", 0.0277, 0.2644, 0.0031], ["Ga", 0.2828, 0.9462, 0.0078], ["Ga", 0.0105, 0.7362, 0.0159], ["Ga", 0.2324, 0.5101, 0.0102], ["Ga", 0.5023, 0.2593, 0.0091], ["Ga", 0.7992, 0.944, 0.9977], ["Ga", 0.4912, 0.7714, 0.9893], ["Ga", 0.6612, 0.4806, 0.9764], ["O", 0.1345, 0.0454, 0.4811], ["Zr", 0.2566, 0.53, 0.8625], ["O", 0.9463, 0.3429, 0.965], ["Si", 0.8345, 0.3107, 0.9382], ["O", 0.5321, 0.1216, 0.8273], ["O", 0.7406, 0.7187, 0.8003], ["O", 0.825, 0.3045, 0.7395], ["O", 0.2565, 0.0534, 0.5479], ["O", 0.8476, 0.2098, 0.5721], ["O", 0.441, 0.168, 0.6194], ["O", 0.2594, 0.2514, 0.589], ["O", 0.2273, 0.2878, 0.7468], ["O", 0.5797, 0.5156, 0.6669], ["O", 0.7252, 0.656, 0.71], ["Si", 0.4393, 0.8054, 0.779], ["O", 0.7461, 0.6966, 0.6331], ["Si", 0.1412, 0.1506, 0.8521], ["Si", 0.4674, 0.4288, 0.6736], ["O", 0.0051, 0.6181, 0.9249], ["O", 0.9739, 0.8861, 0.8937], ["O", 0.8978, 0.8251, 0.5742], ["Si", 0.2899, 0.5292, 0.5001], ["O", 0.4872, 0.6994, 0.6141], ["O", 0.4195, 0.3925, 0.6281], ["Si", 0.974, 0.2504, 0.5835], ["O", 0.0084, 0.3526, 0.5536], ["Zr", 0.0563, 0.5116, 0.5562], ["Si", 0.1449, 0.0238, 0.6705], ["O", 0.3105, 0.7221, 0.6636], ["O", 0.9996, 0.9039, 0.7444], ["Zr", 0.9541, 0.5033, 0.8845], ["O", 0.5586, 0.5428, 0.7495], ["O", 0.2189, 0.6323, 0.4786], ["O", 0.1204, 0.8308, 0.8081], ["O", 0.026, 0.3803, 0.7709], ["O", 0.5834, 0.5443, 0.8861], ["Si", 0.7567, 0.1915, 0.7538], ["Si", 0.1265, 0.6619, 0.9413], ["Si", 0.1957, 0.7897, 0.6511], ["O", 0.3393, 0.8706, 0.8034], ["Si", 0.9431, 0.9735, 0.8565], ["O", 0.6297, 0.1559, 0.7322], ["O", 0.5489, 0.0277, 0.4992], ["O", 0.8556, 0.3719, 0.8941], ["Si", 0.3103, 0.9966, 0.8851], ["O", 0.0845, 0.6847, 0.5696], ["Si", 0.1928, 0.7689, 0.5625], ["O", 0.7345, 0.4076, 0.5594], ["O", 0.2845, 0.4314, 0.9661], ["O", 0.2579, 0.6774, 0.8347], ["O", 0.5327, 0.7243, 0.9385], ["O", 0.4631, 0.8917, 0.659], ["O", 0.8918, 0.7957, 0.674], ["O", 0.4274, 0.5616, 0.5071], ["O", 0.7345, 0.9383, 0.5355], ["O", 0.3148, 0.4174, 0.471], ["O", 0.8263, 0.0803, 0.7407], ["Si", 0.3528, 0.2694, 0.6252], ["O", 0.3781, 0.481, 0.7055], ["O", 0.4046, 0.1541, 0.7249], ["O", 0.2042, 0.0672, 0.6286], ["O", 0.6358, 0.2259, 0.5896], ["O", 0.1056, 0.4644, 0.8645], ["Zr", 0.7059, 0.5367, 0.6097], ["O", 0.9315, 0.8486, 0.9792], ["O", 0.5054, 0.4924, 0.9681], ["O", 0.2651, 0.0903, 0.8517], ["O", 0.836, 0.0456, 0.8705], ["Zr", 0.3893, 0.5354, 0.7655], ["Si", 0.5051, 0.453, 0.8648], ["O", 0.5275, 0.3193, 0.6941], ["O", 0.8229, 0.4174, 0.4757], ["O", 0.8814, 0.5869, 0.8403], ["Si", 0.2752, 0.2017, 0.7131], ["Si", 0.9986, 0.8323, 0.7869], ["O", 0.1883, 0.0992, 0.709], ["O", 0.6272, 0.589, 0.5573], ["O", 0.2669, 0.0445, 0.9304], ["Si", 0.4413, 0.7556, 0.6562], ["O", 0.98, 0.2963, 0.6315], ["Si", 0.0161, 0.8887, 0.9409], ["Si", 0.7612, 0.7558, 0.678], ["O", 0.2359, 0.4571, 0.7943], ["O", 0.3977, 0.427, 0.8974], ["O", 0.0622, 0.1474, 0.5754], ["Zr", 0.945, 0.7075, 0.6144], ["Si", 0.8494, 0.6315, 0.7951], ["Si", 0.5983, 0.9536, 0.5367], ["O", 0.716, 0.3481, 0.9583], ["O", 0.9627, 0.5515, 0.5061], ["O", 0.6357, 0.0856, 0.8957], ["O", 0.6777, 0.7337, 0.8776], ["O", 0.9105, 0.895, 0.8176], ["O", 0.9515, 0.7076, 0.776], ["Si", 0.5976, 0.6039, 0.7083], ["O", 0.7881, 0.7351, 0.508], ["Si", 0.2402, 0.8122, 0.8308], ["Zr", 0.7762, 0.5479, 0.5188], ["O", 0.8224, 0.1745, 0.9341], ["Si", 0.1493, 0.1157, 0.9405], ["O", 0.8502, 0.59, 0.5754], ["O", 0.4509, 0.28, 0.9575], ["Si", 0.8416, 0.8529, 0.5293], ["Zr", 0.4809, 0.6852, 0.5531], ["Si", 0.5634, 0.0215, 0.8603], ["Si", 0.627, 0.6533, 0.9141], ["Si", 0.1554, 0.3482, 0.7838], ["O", 0.8461, 0.518, 0.765], ["Si", 0.5157, 0.234, 0.732], ["O", 0.4452, 0.9807, 0.8811], ["O", 0.1203, 0.8003, 0.9452], ["O", 0.0827, 0.7173, 0.6511], ["O", 0.762, 0.9645, 0.9444], ["O", 0.2106, 0.8406, 0.6046], ["Si", 0.7302, 0.2683, 0.5565], ["Zr", 0.5624, 0.9687, 0.6976], ["Si", 0.2185, 0.9724, 0.5094], ["O", 0.3114, 0.7089, 0.5524], ["Zr", 0.8966, 0.9601, 0.7045], ["O", 0.7113, 0.8801, 0.6928], ["Si", 0.1954, 0.1281, 0.5841], ["O", 0.926, 0.9043, 0.4958], ["O", 0.2162, 0.4887, 0.5394], ["O", 0.6991, 0.2332, 0.51], ["O", 0.7186, 0.5991, 0.9459], ["O", 0.0092, 0.517, 0.621], ["Si", 0.6494, 0.7805, 0.832], ["O", 0.3751, 0.8655, 0.9782], ["O", 0.1583, 0.8576, 0.5262], ["O", 0.1177, 0.1895, 0.8996], ["O", 0.2309, 0.6158, 0.915], ["O", 0.5724, 0.3391, 0.8517], ["O", 0.4287, 0.5045, 0.8278], ["O", 0.6141, 0.0798, 0.6545], ["O", 0.0444, 0.0575, 0.8415], ["O", 0.2894, 0.2656, 0.6696], ["O", 0.6485, 0.5993, 0.4735], ["O", 0.5219, 0.7098, 0.6934], ["O", 0.9625, 0.4368, 0.6977], ["Si", 0.4099, 0.4091, 0.9493], ["O", 0.7146, 0.2218, 0.8007], ["O", 0.5107, 0.2951, 0.7767], ["O", 0.8071, 0.4398, 0.6421], ["Si", 0.5846, 0.2438, 0.8162], ["O", 0.5412, 0.8275, 0.533], ["O", 0.1533, 0.1921, 0.9808], ["Si", 0.7637, 0.0674, 0.9124], ["O", 0.2454, 0.8783, 0.8748], ["O", 0.5012, 0.8956, 0.749], ["Si", 0.9422, 0.4213, 0.6484], ["O", 0.0072, 0.0295, 0.668], ["O", 0.5278, 0.7478, 0.8116], ["O", 0.323, 0.9105, 0.4814], ["O", 0.5644, 0.0134, 0.5798], ["Si", 0.5678, 0.1212, 0.6103], ["O", 0.6351, 0.9197, 0.8379], ["O", 0.1873, 0.8981, 0.6812], ["O", 0.376, 0.6963, 0.7577], ["O", 0.1441, 0.2555, 0.8207], ["O", 0.1306, 0.6273, 0.9908], ["Si", 0.9137, 0.4119, 0.7438], ["O", 0.0556, 0.017, 0.9501]]}, "definitions": "The barrier for holes is the channel's valence edge less the insulator's, and that for electrons is the insulator's conduction edge less the channel's. By our own rule, the glass's valence edge passes over one filled level for every 20 anions, which in oxides usually puts it 0.2 to 0.7 eV under the highest, and with nitrogen can put it further. Its conduction edge passes over up to as many empty levels that are spread over fewer than ten atoms.", "run_times": ["r²SCAN and HSE06 on the channel's crystal in our DFT code (8 atoms): 91 s on 16 vCPUs (AMD EPYC).", "melt, quench and vibrations of the glass with PET-MAD, 6 runs (105 atoms): 2,096 to 2,919 s each on 4 vCPUs (AMD EPYC).", "r²SCAN relaxation of the glass in our DFT code, 6 runs (105 atoms): 147 to 298 s each on 16 vCPUs (AMD EPYC, Intel Xeon).", "levels of the glass in our DFT code, once with HSE06 and twice with dielectric-dependent PBE0, 6 runs (105 atoms): 172 to 448 s each on 16 vCPUs (AMD EPYC, Intel Xeon).", "melt and quench of the insulator on the channel with PET-MAD, 10 runs (250 atoms): 968 to 1,474 s each on 16 vCPUs (AMD EPYC).", "r²SCAN relaxation of the stack in our DFT code, 10 runs (250 atoms): 238 to 659 s each on 16 vCPUs (AMD EPYC, Intel Xeon)."]}